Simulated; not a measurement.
{"formula": "LaMg3Rh", "space_group": "P2_1/m", "property": "Bader charges", "method": {"name": "r²SCAN, with Bader's analysis of the density", "program": "our DFT code", "known_error": "In our tests on over 100 crystals, our DFT code's and VASP's mean charges of an element differed by 0.01 e in the median, and by about 0.3 e at most, in perchlorates, where our DFT code's match a calculation with all the electrons."}, "notes": ["Sites are numbered by element in the order of the structure's list, and are given only where an element's atoms differ by 0.05 e or more.", "A Bader charge is not an oxidation state: in a salt it's usually smaller, and in an alloy it also counts how the atoms share the space.", "Our own script averages the atoms' charges, and gives any maximum of the density on a bond between two like atoms of a non-metal or metalloid to those atoms.", "Electrons between the atoms, as in an electride, count as an atom's unless the density has a maximum there."], "structure": {"cell": {"a": 5.503, "b": 6.034, "c": 7.374, "beta": 107.66}, "sites": [["La", "2e", 0.0893, 0.25, 0.4037], ["Mg", "2e", 0.0336, 0.25, 0.8868], ["Mg", "4f", 0.4801, 0.5036, 0.2028], ["Rh", "2e", 0.6733, 0.25, 0.5218]], "relaxed_in": "r²SCAN", "starting_structure": "a calculated one from the Alexandria database"}, "values": {"mean_charges_e": {"La": 1.17, "Mg": 0.67, "Rh": -3.18}, "charges_of_unlike_sites_e": {"Mg1": 0.36, "Mg2": 0.83}, "mean_basin_volumes_Å3": {"La": 24.7, "Mg": 16.8, "Rh": 41.5}}, "ground_state": {"method": "r²SCAN", "program": "our DFT code", "energy_above_hull_meV_per_atom": 24, "magnetic_order": "none"}, "run_times": {"this_property": ["Our DFT code, r²SCAN single point with Bader charges (10 atoms, 420 k-points): 20 s on 16 vCPUs (AMD EPYC)."]}}